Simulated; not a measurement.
{"formula": "Li2W2O7", "space_group": "P-1", "property": "dielectric response", "method": {"name": "r²SCAN perturbation theory, at 0 K", "program": "dft", "known_error": "In our tests against measurements, in r²SCAN, electronic permittivities under 5, in transition metals' compounds, were typically 10% off (4 crystals), and static ones under 20 were 4% off (85, mostly measured at room temperature)."}, "notes": ["The indices and the reflectance, at normal incidence, hold well below the gap and above the vibrations, and the polarisability is by Clausius and Mossotti's relation. A single permittivity is a mean over directions, and the single index and the reflectance follow from the mean electronic permittivity. The principal indices are listed lowest first, and the birefringence is their spread.", "Tensors have x along a and y in the plane of a and b, and a Born tensor is that of the atom at its site's listed position, with a row for each direction of the field. An element's sites are numbered in the structure's order.", "The listed frequencies are harmonic, at Γ and transverse, with each degenerate set given once. Stability away from Γ wasn't calculated.", "The values leave out spin–orbit coupling.", "The remaining notes are on the crystal's structure and ground state.", "In a wide-gap oxide of Ti, V, Nb, Ta, Mo or W, the gap in r²SCAN is typically 0 to 15% below the measured edge of absorption, by our tests."], "values": {"static_permittivity": 9.34, "electronic_permittivity": 3.48, "ionic_permittivity": 5.87, "refractive_index": 1.86, "principal_refractive_indices": [1.747, 1.889, 1.952], "birefringence": 0.204, "reflectance_below_the_gap": 0.091, "electronic_polarisability_Å3_per_formula_unit": 14.7, "static_permittivity_tensor": [[11.5, 0.84, 0], [0.84, 6.15, -0.77], [0, -0.77, 10.4]], "electronic_permittivity_tensor": [[3.79, 0.09, -0.03], [0.09, 3.1, -0.13], [-0.03, -0.13, 3.55]], "born_charges_e": [{"site": "Li1", "mean": 1.3, "tensor": [[1.13, -0.1, 0.13], [0.18, 1.55, 0.08], [-0.2, -0.09, 1.21]]}, {"site": "Li2", "mean": 1.26, "tensor": [[1.07, -0.02, -0.17], [-0.08, 1.4, 0.13], [0.11, 0.21, 1.32]]}, {"site": "W1", "mean": 5.13, "tensor": [[5.68, 0.7, 0.15], [0.21, 4.01, -0.47], [-0.73, 0.16, 5.7]]}, {"site": "W2", "mean": 5.16, "tensor": [[6.57, 0.37, -0.29], [0.31, 3.92, -0.2], [0.51, -0.96, 5.0]]}, {"site": "O1", "mean": -2.08, "tensor": [[-2.93, 1.23, -0.82], [0.95, -1.29, 0.43], [-0.62, 0.48, -2.03]]}, {"site": "O2", "mean": -1.57, "tensor": [[-1.05, -0.83, 0.06], [-0.69, -2.71, 0.19], [0.09, -0.09, -0.95]]}, {"site": "O3", "mean": -1.69, "tensor": [[-1.61, -0.85, -0.14], [-0.84, -2.58, 0.06], [0.1, 0.69, -0.87]]}, {"site": "O4", "mean": -2.19, "tensor": [[-1.83, 0.38, -0.51], [0.34, -0.82, -0.25], [-0.35, -0.45, -3.91]]}, {"site": "O5", "mean": -1.83, "tensor": [[-2.92, -0.35, 1.1], [-0.28, -1.26, 0.22], [0.9, 0.35, -1.32]]}, {"site": "O6", "mean": -1.64, "tensor": [[-1.17, -0.13, -0.49], [-0.02, -0.94, -0.08], [-0.72, -0.17, -2.81]]}, {"site": "O7", "mean": -1.85, "tensor": [[-2.95, -0.39, 0.99], [-0.1, -1.28, -0.1], [0.9, -0.12, -1.33]]}], "infrared_active_frequencies_cm-1": [102, 130, 168, 185, 205, 218, 236, 250, 269, 280, 306, 309, 323, 336, 371, 381, 402, 414, 439, 455, 470, 517, 527, 627, 724, 773, 807, 891, 937, 963], "permittivity_that_each_adds": [0.15, 0.02, 0.4, 0.02, 0.1, 0.15, 0.35, 0.52, 0.4, 0.11, 0.07, 0.49, 0.83, 0.13, 0.19, 0.06, 0.12, 0.05, 0.15, 0.03, 0.25, 0.09, 0.13, 0.48, 0.26, 0.07, 0.13, 0.07, 0.04, 0.03], "other_optical_frequencies_cm-1": [70, 76, 95, 127, 150, 169, 187, 201, 210, 233, 246, 259, 283, 314, 329, 336, 364, 372, 379, 409, 428, 442, 474, 482, 511, 551, 649, 719, 778, 825, 855, 935, 981], "highest_polar_longitudinal_frequency_cm-1": 1000}, "measured": ["Measured: highest zone-centre phonon 966 cm⁻¹ (powder, Raman spectroscopy).", "Measured: static permittivity 12.2 (polycrystal, 94.1% dense, microwave measurement at 9.8 GHz)."], "structure": {"cell": {"a": 5.06, "b": 7.05, "c": 8.33, "alpha": 69.66, "beta": 77.45, "gamma": 84.83}, "sites": [["Li", "2i", 0.1409, 0.5024, 0.2667], ["Li", "2i", 0.3094, 0.2393, 0.9046], ["W", "2i", 0.1873, 0.9508, 0.3354], ["W", "2i", 0.3017, 0.7465, 0.822], ["O", "2i", 0.0497, 0.1065, 0.1323], ["O", "2i", 0.0798, 0.7119, 0.3679], ["O", "2i", 0.1789, 0.5216, 0.8201], ["O", "2i", 0.1801, 0.9144, 0.5749], ["O", "2i", 0.353, 0.2523, 0.2999], ["O", "2i", 0.3554, 0.6868, 0.0362], ["O", "2i", 0.4608, 0.0622, 0.766]], "relaxed_in": "r²SCAN", "starting_structure": "a measured one from the Crystallography Open Database"}, "ground_state": {"method": "r²SCAN", "program": "dft", "energy_above_hull_meV_per_atom": 0, "magnetic_order": "none"}, "notes_on_the_results": {"notes": ["Of the 5.87 that the ions add to the mean permittivity, 0.83 comes from the vibration at 323 cm⁻¹ (kinetic energy 63% O and 32% Li), 0.52 from that at 250 cm⁻¹ (64% Li and 29% O) and 0.49 from that at 309 cm⁻¹ (64% O, 25% Li and 12% W). The lowest vibration that adds 0.1 or more is at 102 cm⁻¹ (81% W and 17% O), and adds 0.15. The polar vibrations' mean frequency, weighted by what each adds and taken over inverse squares, is 271 cm⁻¹.", "The lowest optical vibration's kinetic energy is 75% W and 24% O, and the highest one's 94% O.", "The structure's symmetry forbids piezoelectricity."]}, "run_times": {"this_property": ["r²SCAN DFPT Γ-point phonons, permittivity and Born charges with their ground state (22 atoms, 45 k-points, further k-points of its own for the field's response): 6 s on one H100 GPU."]}}